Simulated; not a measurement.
{"step": "AlH(CH3)2* → Al(CH3)2* + H*", "covered_by": "iPr-amd*, 2 in the cell, or 1.2 a nm²", "abbreviations": {"iPr-amd": "N,N'-diisopropylacetamidinate, C8H17N2"}, "face": "NiAl(110)", "about": "Part of a network of reactions for the thermal atomic layer deposition of NiAl on itself. The slab was cut from the crystal at rev-vdW-DF2's lattice (a = 2.881 Å), and is 6.2 Å thick, with its lowest 50% of atoms held and Al and Ni outermost. In rev-vdW-DF2 it had the lowest surface energy of 8 endings of 5 low-index faces that aren't polar, each in its smallest cell, at chemical potentials midway between those of the film's equilibria with its two neighbouring solids. In rev-vdW-DF2's tests of this slab with Cl, CO and an adatom, a finer k-mesh than the energies' moved an energy of adsorption by up to 0.02 eV (1.2%), a wider cell (where the site was the same) by 0.01 eV (1.1%), and more held layers by 0.04 eV (2.9%), where the percentages are of those energies' mean size.", "method": "Plane-wave PAW DFT in our DFT code. rev-vdW-DF2 made the structures and vibrations, from starts that learned potentials proposed, and r²SCAN+rVV10, optB88-vdW and RPBE are single points on those structures. optB88-vdW is close kin to rev-vdW-DF2, so their agreement shows little. RPBE has no dispersion, so it binds large fragments too weakly, to the slab and to each other. A star marks what is adsorbed. Energies are electronic, with no zero-point energy unless they say so. PET-MAD ran with D3 dispersion. The slab is Al56Ni56, with its lowest 56 atoms held, in a cell of 1.64 nm² by 25 Å, with a dipole correction. Its k-mesh is 2×2 shifted for structures and 3×3 for energies, which are extrapolated from a Gaussian smearing of 0.2 eV. Each energy had a search for lower electronic states. rev-vdW-DF2's also tested for a magnet, and the other methods have spin only where it found one. In a bond or a structure the slab's atoms are marked (s) and the layer's (l), and z is from the slab's highest atom under the layer alone. Atoms count as bonded within 1.22 times the sum of their covalent radii plus 0.1 Å, and hollows of different stacking aren't told apart. Wavenumbers are with the slab held still, so by the reduced mass the stretch of a bond to one of its atoms is too low, by up to about half where that atom is much the lighter. The layer is held still too, so the stretch of a heavy atom's bond to one of its light atoms can be several times too low. The layer's copies are spectators, and whatever the equation names is added to them. Every structure has that same count, which stay whole on the slab but are arranged anew, and its energy is taken against the layer alone, as its own search arranged it, which needn't be the lowest way. What is added can squeeze the spectators into the rest of a small cell, which can cost more than on a wide face at this coverage. Only a metal atom that is added, bare or in a complex, may bond to spectators, and not if one of its ligands is their like. Any other bond to one counts as another species, and so as another step. Whether such a layer would form, or last at a process's temperature, isn't tested here. Each reactant and product is at its lowest found, in a cell of its own with the whole layer. But AlH(CH3)2* was sought by landing the free molecule, so a lower form may lie behind a barrier. A path may pass through such a form, and the values still count from the given one.", "the_layer_alone_in_rev-vdW-DF2": {"copies_by_their_bonds": {"N to 1 Al (×2)": 2}}, "search": "The learned potential PET-MAD began 18 scans and 40 guesses with the bonds half made, tried tops in 64 further arrangements of the spectators, and refined the lowest. DFT tried 3 of its lowest paths, and a lower one may exist. Moves between sites, of the spectators too, are taken to be faster than the step.", "known_errors": ["Against 15 barriers of small molecules on Ru, Rh, Ir and NiAl, derived from measurements (three are those of functionals that match molecular beams, one of them RPBE), the mean absolute error was 0.41 eV (46% of the mean size) in rev-vdW-DF2, 0.50 (55%) in r²SCAN+rVV10, 0.35 (39%) in optB88-vdW and 0.16 (18%) in RPBE. On average rev-vdW-DF2 put the 7 from the gas 0.56 eV (77%) too low, the 5 splittings on the surface 0.29 eV (31%) too low and the 3 recombinations 0.28 eV (22%) too high. In rev-vdW-DF2, 29 differences between them of over 0.2 eV (0.87 on average) were 58% off, and 86% had the right sign. So rev-vdW-DF2 missed our pass mark (0.2 eV and 25%, with differences under 50% off and 85% right in sign). RPBE met it. Trends between faces are barely tested. No measured case had a halogen, a precursor or a large ligand, or was on Mo or a silicide.", "In all 26 whole reactions that were checked against tabulated enthalpies (of metal halides, carbonyls and RuO₄), all four methods put the way from the gaseous precursor to the film too far uphill, by a mean 1.6 to 1.9 eV a molecule (47% to 57% of the mean size). Their spread doesn't show this error, and how it's shared among the steps is unknown.", "That check is of clean faces. Among spectators only two values were checked, water's binding among O on Ru and CO's barrier to burning among O on Rh (with 0.44 of a layer, against the measured 0.5), and the mean absolute error was 0.18 eV (20% of the mean size) in rev-vdW-DF2, 0.33 (37%) in r²SCAN+rVV10, 0.18 (21%) in optB88-vdW and 0.27 (30%) in RPBE. These are too few for a pass.", "A lower arrangement may exist. A fragment that is no step's reactant has seldom had such a start.", "Of 161 random states and tops on covered faces, a search twice as long from another seed found one lower by over 0.1 eV for 29 (18%), by 1.12 eV at most, and only a higher one for 25. It found one for 1 of the 2 that had none.", "In 14 random cases with no spin in the narrower cells, VASP's r²SCAN+rVV10 gave the saddles' heights over their two ends within 0.008 eV of this program's on average (1.0% of their mean size), and 0.04 eV at worst."], "outcome": "The top is a saddle that was converged on DFT's forces, with a negative curvature along its mode. DFT relaxations from its two sides gave the structures before and after it. Those could stop at 0.05 eV/Å, so either may be a shelf and no true minimum.", "top_above_the_reactants_eV": {"covered": {"rev-vdW-DF2": 0.07, "r²SCAN+rVV10": 0.05, "optB88-vdW": 0.09, "RPBE": 0.09, "range": "0.04 eV, of values near zero (0.04 eV without RPBE)"}, "clean": {"rev-vdW-DF2": 0.06, "r²SCAN+rVV10": 0.05, "optB88-vdW": 0.08, "RPBE": 0.06}}, "top_above_the_free_molecule_eV": {"covered": {"rev-vdW-DF2": -1.66, "r²SCAN+rVV10": -1.93, "optB88-vdW": -1.67, "RPBE": -0.53, "range": "1.40 eV, 97% of their mean size (0.27 eV without RPBE)", "signs": "agree"}, "clean": {"rev-vdW-DF2": -1.72, "r²SCAN+rVV10": -2.04, "optB88-vdW": -1.64, "RPBE": -1.01}}, "top_above_the_products_eV": {"covered": {"rev-vdW-DF2": 0.24, "r²SCAN+rVV10": 0.28, "optB88-vdW": 0.22, "RPBE": 0.21, "range": "0.07 eV, 29% of their mean size (0.06 eV without RPBE)"}, "clean": {"rev-vdW-DF2": 0.17, "r²SCAN+rVV10": 0.19, "optB88-vdW": 0.15, "RPBE": 0.17}}, "reaction_energy_eV": {"covered": {"rev-vdW-DF2": -0.16, "r²SCAN+rVV10": -0.23, "optB88-vdW": -0.12, "RPBE": -0.12, "range": "0.11 eV, 70% of their mean size (0.11 eV without RPBE)", "signs": "agree"}, "clean": {"rev-vdW-DF2": -0.1, "r²SCAN+rVV10": -0.14, "optB88-vdW": -0.07, "RPBE": -0.11}}, "rise_of_the_top_from_the_clean_face_eV": {"rev-vdW-DF2": 0.06, "r²SCAN+rVV10": 0.11, "optB88-vdW": -0.03, "RPBE": 0.48, "range": "0.51 eV, 300% of their mean size (0.14 eV without RPBE)", "signs": "too near zero to tell"}, "entrance": "PET-MAD pressed the molecule through the layer onto the slab and lifted it off in several ways, and DFT relaxed only the highest point of the lowest one or two, with the height of its centre held and springs that keep its bonds from stretching far, which can raise it. A point whose layer then moved by over 0.8 Å is passed over, so the easiest way in may be lower. It lay 5.8 Å from the slab, and at -0.19 eV against the free molecule in rev-vdW-DF2. So no clear barrier over the gas was seen, but the potential may hide one further in. The layer moved by up to 0.5 Å in that relaxation, so a point further in may lie higher.", "rates": {"about": "By transition-state theory, at kT/h over the highest in free energy of the top and the two sides, with no tunnelling, diffusion or count of equivalent paths. Where two fragments meet, a constant is per site, and is to be multiplied by both coverages. The adsorbate's atoms vibrate harmonically on a rigid slab, with imaginary modes and those under 50 cm⁻¹ raised to that, which understates the entropy of what is loosely bound. They leave out the layer's own vibrations and the entropy of its arrangements.", "°C": [200, 300, 400], "forward": {"rev-vdW-DF2_zero_point_change_to_the_top_eV": -0.04, "rev-vdW-DF2_prefactor_over_the_top_at_300_°C_per_s": "8.7e+12", "log10_rate_constant_per_s": {"rev-vdW-DF2": [12.6, 12.7, 12.8], "r²SCAN+rVV10": [12.8, 12.9, 12.9], "optB88-vdW": [12.4, 12.5, 12.6], "RPBE": [12.4, 12.5, 12.6], "range": [0.4, 0.4, 0.3], "range_without_RPBE": [0.4, 0.4, 0.3]}}, "backward": {"rev-vdW-DF2_zero_point_change_to_the_top_eV": -0.02, "rev-vdW-DF2_prefactor_over_the_top_at_300_°C_per_s": "8.3e+12", "log10_rate_constant_per_s": {"rev-vdW-DF2": [10.6, 11.0, 11.4], "r²SCAN+rVV10": [10.1, 10.7, 11.0], "optB88-vdW": [10.8, 11.2, 11.5], "RPBE": [10.9, 11.3, 11.6], "range": [0.8, 0.6, 0.6], "range_without_RPBE": [0.7, 0.5, 0.5]}}, "from_the_gas": {"about": "Of an ideal gas that is trapped at every collision, and then either leaves or takes this step, on 15 sites a nm². It assumes a free way to where the path begins, which may be a ready hole in the layer, so the real chance may be orders of magnitude lower.", "collisions_per_site_and_s_at_10_Pa": [11000.0, 9600.0, 8900.0], "log10_chance_per_collision_if_the_way_in_is_free": {"rev-vdW-DF2": [0.0, 0.0, 0.0], "r²SCAN+rVV10": [0.0, 0.0, 0.0], "optB88-vdW": [0.0, 0.0, 0.0], "RPBE": [-0.1, -0.4, -0.8], "range": [0.1, 0.4, 0.8], "range_without_RPBE": [0.0, 0.0, 0.0]}}}, "in_rev-vdW-DF2": {"apart": {"AlH(CH3)2*": "Al to 2 Al and 2 Ni; H to 1 Ni", "Al(CH3)2*": "Al to 2 Al and 2 Ni", "H*": "H to 2 Ni"}, "along_the_path": {"before": {"eV_against_the_top_on_the_structures_mesh": -0.07, "parting_Al1–H10_Å": 1.91, "bonded": "Al to 2 Al and 2 Ni; H to 1 Ni"}, "top": {"eV_against_the_top_on_the_structures_mesh": 0.0, "parting_Al1–H10_Å": 2.6, "bonded": "Al to 2 Al and 2 Ni; H to 1 Al and 1 Ni"}, "after": {"eV_against_the_top_on_the_structures_mesh": -0.09, "parting_Al1–H10_Å": 3.14, "bonded": "Al to 2 Al and 2 Ni; H to 1 Al and 2 Ni"}}, "at_the_top": {"bonds_to_the_slab_Å": {"Al1–Ni(s)": [2.51, 2.54], "Al1–Al(s)": [2.92, 2.97], "H10–Ni(s)": [1.56], "H10–Al(s)": [1.98]}, "own_bonds_Å": {"Al1–C2": 2.0, "Al1–C6": 2.0}, "bader_charge_e": 0.03, "bader_charges_e": {"Al1": 1.95, "C2": -0.69, "C6": -0.69}, "work_function_eV": {"the_layer_alone": 3.48, "with_it": 3.58}, "wavenumbers_cm-1": "235i 70 81 90 126 137 145 159 174 229 525 550 564 578 616 641 722 1151 1159 1382 1388 1392 1402 1564 2897 2899 2968 2971 2984 2992", "to_the_nearest_spectators_Å": ["H7–H(l) 2.30", "H10–H(l) 2.50"], "structure_Å": "Al1 0.00 0.00 1.77; C2 0.82 -1.37 2.97; H3 1.72 -0.93 3.45; H4 0.10 -1.59 3.77; H5 1.13 -2.33 2.52; C6 -0.77 1.41 2.94; H7 -1.02 2.38 2.47; H8 -0.05 1.62 3.75; H9 -1.69 1.03 3.41; H10 1.60 1.83 0.84; Al(s) 1.23 -1.67 -0.29; Al(s) -1.21 1.75 -0.30; Ni(s) -1.10 -0.73 -0.37; Ni(s) 1.20 0.85 -0.31; Al(s) 1.16 3.40 -0.27; H(l) -2.95 3.02 3.53; H(l) 3.76 2.87 1.54"}}, "notes": ["Some of the clean face's values are from a cell of another width."], "run_times": ["a search for a fragment's layers with the learned potential PET-MAD (274 atoms): 4,321 s on 16 vCPUs (AMD EPYC).", "anneals by molecular dynamics, and relaxations with a learned potential, and not DFT (166 atoms): 145 s on one shared H100.", "relaxations with a learned potential, and not DFT (166 atoms): 3 s on one shared H100.", "rev-vdW-DF2 relaxation of a slab in our DFT code, 4 runs (166 atoms): 204 to 1,444 s each on 16 vCPUs (AMD EPYC, Intel Xeon).", "rev-vdW-DF2 single point on a slab in our DFT code, with a search for lower electronic states, 4 runs (166 to 176 atoms): 44 to 1,193 s each on 16 vCPUs (AMD EPYC, Intel Xeon).", "a search for a fragment's poses with the learned potential PET-MAD (122 atoms): 1,419 s on 16 vCPUs (AMD EPYC).", "a search for a step's saddles with the learned potential PET-MAD, 2 runs (122 to 176 atoms): 492 to 1,163 s each on 16 vCPUs (Intel Xeon).", "a search for a fragment's poses among spectators with the learned potential PET-MAD (176 atoms): 1,709 s on 16 vCPUs (AMD EPYC).", "rev-vdW-DF2 search for a saddle and its ends in our DFT code, with the learned potential PET-MAD choosing the steps (176 atoms): 3,887 s on 16 vCPUs (Intel Xeon).", "r²SCAN+rVV10 single point on a slab in our DFT code, with a search for lower electronic states, 2 runs (166 to 176 atoms): 323 to 416 s each on 16 vCPUs (AMD EPYC, Intel Xeon).", "optB88-vdW single point on a slab in our DFT code, with a search for lower electronic states, 2 runs (166 to 176 atoms): 57 to 87 s each on 16 vCPUs (AMD EPYC).", "RPBE single point on a slab in our DFT code, with a search for lower electronic states, 2 runs (166 to 176 atoms): 125 to 170 s each on 16 vCPUs (Intel Xeon).", "rev-vdW-DF2 force constants of an adsorbate by finite differences in our DFT code, 2 runs (176 atoms): 753 to 1,181 s each on 16 vCPUs (AMD EPYC)."]}